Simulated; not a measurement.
{"formula": "Mg4Ir2InSn", "space_group": "P-6m2", "property": "optical response and colour of a metal", "method": {"name": "r²SCAN", "program": "dft", "known_error": "In our tests on 21 metals, its reflectance near 633 nm missed the measured one by 4 percentage points in the median, but by 19 to 28 in copper, TiN and AuAl₂, and in an earlier test by 38 in VN."}, "notes": ["The spectrum is that of independent particles, without local fields or spin–orbit coupling. The free electrons' damping isn't calculated, but taken as 0.1 eV. The transitions between bands are smeared by 0.1 eV, and their lifetimes, which would smooth peaks and dips, are left out.", "A reflectance is a flat surface's at normal incidence, and the colour is that of its mirror reflection in daylight. They and ε are means over polarisations. The film is free-standing and has that mean ε, and the sunlight is AM1.5G. The sphere is far smaller than the wavelength, and a value for a range is a mean over photon energy.", "The lowest plasmon is taken as the first energy at which ε₁ rises through zero with an ε₂ under 2, or under 5 if that zero is sharp. The strongest peak of energy loss can lie far higher. Over 8 eV ε₁ often grazes zero, so the plasmon can be many eV wide, and another zero could have counted. Its energy hasn't been tested against measurement."], "structure": {"cell": {"a": 4.578, "c": 8.459}, "sites": [["Mg", "2g", 0, 0, 0.3244], ["Mg", "2h", "1/3", "2/3", 0.1699], ["Ir", "1a", 0, 0, 0], ["Ir", "1d", "1/3", "2/3", 0.5], ["In", "1e", "2/3", "1/3", 0], ["Sn", "1f", "2/3", "1/3", 0.5]], "relaxed_in": "r²SCAN", "starting_structure": "a calculated one from the Open Quantum Materials Database"}, "values": {"unscreened_plasma_energy_of_free_electrons_eV": 4.85, "least_unscreened_plasma_energy_over_polarisations_eV": 3.43, "polarisation_of_plasmon_and_onset": "across c", "lowest_plasmon_eV": 13.7, "interband_onset_eV": null, "reflectance_percent": {"450 nm": 40, "550 nm": 51, "633 nm": 57, "650 nm": 56}, "permittivity_at_633_nm": {"ε1": -4.0, "ε2": 16}, "interband_ε2": {"0.5 eV": 45, "0.75 eV": 28, "1 eV": 18, "1.25 eV": 12, "1.5 eV": 12, "2 eV": 15, "3 eV": 7.4, "5 eV": 7.4}, "plasmonic_quality_−ε1/ε2_at_633_nm": 0.24, "colour_CIELAB": {"L*": 77, "a*": 3, "b*": 12, "C*": 12}, "sunlight_absorbed_by_an_opaque_piece_percent": 44, "daylight_through_a_10_nm_film_percent": 37, "width_of_hyperbolic_range_eV": 0.0, "absorption_of_a_small_sphere_in_water_um2_per_um3": {"400 to 700 nm": 23, "700 to 1350 nm": 7.9}, "mean_interband_ε2_from_800_to_2500_nm": 21}, "ground_state": {"method": "r²SCAN", "program": "dft", "energy_above_hull_meV_per_atom": 12, "magnetic_order": "none"}, "notes_on_the_results": {"notes": ["The free electrons' plasma energy is 4.85 eV (5.4 across c and 3.4 along c). The plasmon is given for light polarised across c, where the crystal conducts best. That polarisation's ε₁ first rises through zero at 3.43 eV, but with an ε₂ of 7.0 that is too damped to count as a plasmon. The lowest zero that is sharp, or has little loss, is the plasmon at 13.70 eV.", "Up to 8 eV, the mean ε₂ of the transitions between bands has local peaks of 17 at 1.9 eV, 11 at 4.1 eV and 7.9 at 6.2 eV. For light polarised across c, the ε₂ of the transitions between bands is already over 1 at 0.3 eV, the lowest energy that is looked at, so no onset is given. A clear window, in which it stays under 1 just above the plasmon, is looked for only where the plasmon lies under 5 eV.", "At 633 nm, by axis, ε is −7.4 + 16i across c and 2.9 + 17i along c. Depending on the polarisation, it reflects 61% across c and 48% along c, a contrast of 13 points.", "Between 0.5 and 5 eV, a small sphere of it in water absorbs with its most prominent peak at 3.40 eV, where its cross-section for each volume is 35 μm² per μm³ and ε is −0.23 + 7.2i for the polarisation that absorbs most. By 5 eV that cross-section has risen further, to 66. The sphere's plasmon needs ε₁ near −3.5 and a small ε₂.", "From 2.34 eV to 3.42 eV, ε₁ is negative for one polarisation and positive for another, and that is the widest of several such stretches. But to count as hyperbolic it has to be larger in size than ε₂ in both, and no such range is 0.05 eV wide. Within that stretch it comes nearest at 2.64 eV, where ε is −2.9 + 9.5i across c and 2.4 + 6.6i along c."]}, "run_times": {"this_property": ["r²SCAN single point with independent-particle optics (8 atoms, 500 k-points, 107 bands, k·p interpolation between the k-points): 58 s on 4 vCPUs (AMD EPYC)."]}}